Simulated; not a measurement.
{"material": "I4₁md TaP(103) on I4₁/amd YSi₂(103)", "family": "joints between two conductors", "design": {"substrate": "YSi2", "film": "TaP", "fit": 1}, "method": "One abrupt interface between two stoichiometric slabs in vacuum, at 0 K, with the film strained to the substrate. Indices are on the axes of each space group's standard setting. Each crystal was relaxed beforehand in r²SCAN+rVV10 in VASP. The learned potential PET-MAD ranked its faces and endings, and with D3 chose the arrangement, and but for magnetic metals and some other magnets set the film's thinning and inner displacements and each slab's far face, which DFT holds as they are. r²SCAN+rVV10 in our DFT code (PAW, 480 eV, dipole correction) relaxed up to 6 Å on each side of the interface, and the same atoms of each slab alone, for up to three pairs of endings. The values are those of the pair with the highest work of separation less the cost of its two cuts, which is the potential's less what the bare slabs gain in DFT.", "check_against_measurements": {"summary": "The works were compared with published values for 30 pairs. The 6 pairs of solid elements, whose values rest on estimated surface energies, were 0.27 J/m² off (root mean square), but the 24 of a metal on a carbide, nitride or boride, mostly measured as liquid drops and then raised by 28% (the median by which the solid metals' calculated surface energies exceed their liquids' measured surface tensions), were 1.3 J/m² too high on average, and their differences hardly beat predicting none (1.15 against 1.26 J/m²). The work functions of 41 faces, nearly all of elements, were 0.31 eV off, and 0.11 eV too low on average. Works between other compounds, and the distance, are unchecked. About a fifth of the library was added after this comparison: most of its magnets, ordered alloys and semimetals, every crystal of over 24 atoms, and those with Pr, Nd or a noble gas.", "properties": {"work of separation": {"bar": "missed, with an error in a change of 1.18 J/m², against a bar of 0.45 and 1.44 for predicting no change", "least_change_taken_as_resolved": "1.45 J/m²"}, "contact potential": {"bar": "missed, with an error in a change of 0.41 eV, against a bar of 0.30 and 0.82 for predicting no change", "least_change_taken_as_resolved": "0.45 eV"}}}, "warnings": ["Nothing tests how far the two crystals would react in time, or whether this interface could be grown. Other faces, endings or oxygen contents can give very different values."], "caution": "Some of these results are doubtful; see the notes after them.", "substrate": {"formula": "YSi2", "space_group": "I4_1/amd", "lattice_lengths_A": [3.953, 3.953, 14.593], "face": "(103)", "cells_in_the_ending": 1, "outer_planes_before_relaxing": "Si, YSi at 0.8 Å, YSi at 1.6 Å, Si at 2.3 Å", "on_the_relaxed_bare_face": "each element's outermost atom lies at a depth of 0.0 Å for Si and 0.8 Å for Y", "bare_work_function_eV": 4.34}, "film": {"formula": "TaP", "space_group": "I4_1md", "lattice_lengths_A": [3.318, 3.318, 11.35], "face": "(103)", "cells_in_the_ending": 1, "outer_planes_before_relaxing": "P, TaP at 0.6 Å, Ta at 1.2 Å, P at 2.5 Å", "on_the_relaxed_bare_face": "each element's outermost atom lies at a depth of 0.0 Å for P and 0.8 Å for Ta", "note": "The lattice lengths are the unstrained crystal's, and the bare levels the strained film's.", "bare_work_function_eV": 4.92}, "fit": "3 cells of TaP(103) on 2 of YSi₂(103), with [3-1-1] along [010], in 74.3 Å² and 108 atoms; the film is strained by +2.5% and −3.5% in the plane and +0.8% along its normal", "values": {"work_of_separation_J_per_m2": 1.92, "shortest_distance_across_A": 2.31, "contact_potential_eV": 0.58}, "standard_errors": {}, "definitions": {"work_of_separation_J_per_m2": "The energy to part the interface into two relaxed slabs, with the film still strained.", "shortest_distance_across_A": "The shortest distance between an atom of the substrate and one of the film.", "contact_potential_eV": "The film's work function less the substrate's, on the bare faces that join."}, "search": ["the learned potential PET-MAD, with D3's dispersion, relaxed 32 placings, and has a work of separation of 2.07 J/m² for this one", "YSi₂ ends, before relaxing and in one cell of its face, in Si, YSi at 0.8 Å, YSi at 1.6 Å, Si at 2.3 Å", "TaP ends, before relaxing and in one cell of its face, in P, TaP at 0.6 Å, Ta at 1.2 Å, P at 2.5 Å"], "other_endings": [], "bonding": "shortest distance across 2.31 Å (P–Si, the film's atom first); contacts within 1.17 times their covalent radii and 0.7 Å of both atoms' shortest: P–Si 4.0 per nm² at 2.31–2.54 Å, Ta–Si 8.1 per nm² at 2.53–3.09 Å, P–Y 8.1 per nm² at 2.71–3.32 Å", "structure": {"cell_A": [[-7.905, 0.0, 0.0], [-1.976, -9.402, 0.0], [0.0, 0.0, 38.4]], "symbols": "Si Si Y Y Si Si Si Si Y Y Si Si Si Si Y Y Si Si Si Si Y Y Si Si Si Si Y Y Si Si Si Si Y Y Si Si Si Si Y Y Si Si Si Si Y Y Si Si Ta Ta P P Ta Ta P P Ta Ta P P Ta Ta P P Ta Ta P P Ta Ta P P Ta Ta P P Ta Ta P P Ta Ta P P Ta Ta P P Ta Ta P P Ta Ta P P Ta Ta P P Ta Ta P P Ta Ta P P", "substrate_atoms": 48, "positions_from_the_learned_potential_A": [[-5.94, -4.82, 7.44], [-5.93, -0.72, 8.0], [-3.96, -6.89, 8.28], [-3.96, -2.96, 8.89], [-5.93, -9.16, 8.83], [-5.93, -5.17, 9.7], [-5.93, -7.44, 10.46], [-5.93, -3.41, 11.23], [-5.93, -0.27, 11.21], [-3.95, -5.61, 12.01], [-3.96, -2.45, 11.97], [-5.93, -7.84, 12.73], [-3.95, -0.66, 13.47], [-5.92, -6.01, 14.18], [-5.91, -2.9, 14.25], [-3.96, -8.25, 14.96], [-3.96, -5.06, 15.07], [-3.97, -1.12, 15.76], [-3.99, -3.35, 16.71], [-5.88, -8.75, 17.3], [-6.0, -5.86, 17.08], [-5.83, -1.41, 18.11], [-3.98, -7.71, 18.34], [-4.55, -4.47, 18.91], [-1.98, -4.82, 7.44], [-1.98, -0.72, 8.0], [-7.91, -6.89, 8.28], [-7.91, -2.96, 8.89], [-1.97, -9.16, 8.83], [-1.98, -5.17, 9.7], [-1.98, -7.44, 10.46], [-1.98, -3.41, 11.23], [-1.98, -0.27, 11.21], [-7.91, -5.61, 12.01], [-7.91, -2.45, 11.97], [-1.98, -7.84, 12.73], [-7.91, -0.66, 13.47], [-2.01, -6.03, 14.24], [-1.98, -2.88, 14.25], [-7.91, -8.24, 15.0], [-7.93, -5.11, 15.0], [-7.81, -1.06, 15.8], [-7.82, -3.36, 16.52], [-1.99, -8.62, 17.26], [-2.03, -5.46, 17.49], [-1.9, -1.62, 17.84], [-7.89, -7.78, 18.32], [-7.17, -3.95, 18.73], [-1.95, -3.58, 30.77], [-6.45, -4.29, 30.42], [-4.13, -4.76, 30.96], [-8.55, -5.49, 30.03], [-3.99, -3.15, 28.83], [-8.67, -3.82, 28.08], [-6.14, -4.35, 28.05], [-2.93, -5.01, 27.46], [-6.9, -5.82, 26.19], [-2.97, -3.37, 25.56], [-8.37, -3.88, 25.57], [-5.12, -4.56, 24.95], [-1.2, -5.37, 23.69], [-5.82, -6.04, 23.03], [-2.67, -3.42, 23.07], [-7.33, -4.13, 22.46], [-3.4, -4.89, 21.18], [-8.03, -5.6, 20.53], [-5.53, -6.13, 20.46], [-1.62, -3.61, 19.85], [-1.29, -0.44, 30.77], [-5.79, -1.15, 30.42], [-3.47, -1.63, 30.96], [-7.89, -2.35, 30.03], [-3.33, -0.02, 28.83], [-8.02, -0.69, 28.08], [-5.48, -1.21, 28.05], [-2.27, -1.88, 27.46], [-6.24, -2.69, 26.19], [-2.31, -0.24, 25.56], [-7.72, -0.74, 25.57], [-4.46, -1.43, 24.95], [-0.54, -2.24, 23.7], [-5.17, -2.94, 23.04], [-2.0, -0.27, 23.08], [-6.63, -0.96, 22.54], [-2.71, -1.75, 21.22], [-7.43, -2.42, 20.72], [-4.87, -2.81, 20.5], [-0.86, -0.51, 20.05], [-2.61, -6.71, 30.77], [-7.11, -7.42, 30.42], [-4.79, -7.9, 30.96], [-9.2, -8.62, 30.03], [-4.65, -6.29, 28.83], [-9.33, -6.96, 28.08], [-6.8, -7.48, 28.05], [-3.59, -8.15, 27.46], [-7.56, -8.96, 26.19], [-3.63, -6.51, 25.56], [-9.03, -7.01, 25.57], [-5.77, -7.69, 24.95], [-1.85, -8.48, 23.7], [-6.48, -9.18, 23.05], [-3.34, -6.56, 23.06], [-7.96, -7.22, 22.46], [-4.08, -8.03, 21.13], [-8.64, -8.73, 20.66], [-6.18, -9.27, 20.54], [-2.22, -6.79, 19.95]], "relaxed_positions_A": [[-5.94, -4.82, 7.44], [-5.93, -0.72, 8.0], [-3.96, -6.89, 8.28], [-3.96, -2.96, 8.89], [-5.93, -9.16, 8.83], [-5.93, -5.17, 9.7], [-5.93, -7.44, 10.46], [-5.93, -3.41, 11.23], [-5.93, -0.27, 11.21], [-3.95, -5.61, 12.01], [-3.96, -2.45, 11.97], [-5.93, -7.84, 12.73], [-3.95, -0.66, 13.47], [-5.92, -5.97, 14.16], [-5.92, -2.83, 14.26], [-3.95, -8.22, 14.93], [-3.94, -5.03, 15.09], [-3.96, -1.09, 15.78], [-3.96, -3.3, 16.73], [-5.88, -8.7, 17.3], [-5.99, -5.78, 17.05], [-5.8, -1.42, 18.14], [-3.93, -7.73, 18.4], [-4.56, -4.49, 18.99], [-1.98, -4.82, 7.44], [-1.98, -0.72, 8.0], [-7.91, -6.89, 8.28], [-7.91, -2.96, 8.89], [-1.97, -9.16, 8.83], [-1.98, -5.17, 9.7], [-1.98, -7.44, 10.46], [-1.98, -3.41, 11.23], [-1.98, -0.27, 11.21], [-7.91, -5.61, 12.01], [-7.91, -2.45, 11.97], [-1.98, -7.84, 12.73], [-7.91, -0.66, 13.47], [-2.0, -6.03, 14.25], [-1.98, -2.85, 14.25], [-7.91, -8.2, 14.96], [-7.93, -5.06, 15.0], [-7.84, -1.01, 15.81], [-7.84, -3.3, 16.54], [-1.94, -8.59, 17.25], [-2.02, -5.39, 17.54], [-1.87, -1.56, 17.87], [-7.87, -7.74, 18.38], [-7.22, -3.94, 18.76], [-1.94, -3.57, 30.85], [-6.44, -4.28, 30.5], [-4.12, -4.76, 31.05], [-8.54, -5.48, 30.11], [-3.98, -3.15, 28.91], [-8.67, -3.82, 28.16], [-6.13, -4.34, 28.13], [-2.92, -5.01, 27.54], [-6.89, -5.82, 26.28], [-2.96, -3.37, 25.65], [-8.36, -3.87, 25.66], [-5.11, -4.56, 25.02], [-1.19, -5.37, 23.76], [-5.8, -6.04, 23.09], [-2.66, -3.42, 23.14], [-7.33, -4.13, 22.53], [-3.39, -4.9, 21.25], [-8.05, -5.59, 20.59], [-5.54, -6.13, 20.52], [-1.62, -3.6, 19.9], [-1.29, -0.44, 30.85], [-5.78, -1.15, 30.5], [-3.46, -1.62, 31.05], [-7.88, -2.35, 30.11], [-3.32, -0.02, 28.91], [-8.01, -0.69, 28.16], [-5.47, -1.21, 28.13], [-2.26, -1.87, 27.54], [-6.23, -2.69, 26.28], [-2.3, -0.23, 25.65], [-7.71, -0.74, 25.66], [-4.45, -1.43, 25.02], [-0.53, -2.23, 23.78], [-5.16, -2.93, 23.1], [-2.0, -0.27, 23.15], [-6.62, -0.96, 22.6], [-2.71, -1.75, 21.27], [-7.41, -2.43, 20.78], [-4.85, -2.79, 20.54], [-0.85, -0.52, 20.16], [-2.6, -6.71, 30.85], [-7.1, -7.42, 30.5], [-4.78, -7.89, 31.05], [-9.19, -8.62, 30.11], [-4.64, -6.28, 28.91], [-9.32, -6.95, 28.16], [-6.79, -7.48, 28.13], [-3.58, -8.14, 27.54], [-7.55, -8.95, 26.28], [-3.62, -6.5, 25.65], [-9.02, -7.01, 25.66], [-5.76, -7.68, 25.02], [-1.84, -8.49, 23.77], [-6.47, -9.17, 23.11], [-3.33, -6.57, 23.12], [-7.95, -7.22, 22.53], [-4.08, -8.04, 21.19], [-8.65, -8.72, 20.71], [-6.18, -9.28, 20.6], [-2.23, -6.78, 20.01]], "largest_force_eV_per_A": 0.03}, "notes_on_the_results": {"warnings": ["TaP has few states at its Fermi level, which its faces, strain or doping can therefore move, and it's calculated without spin–orbit coupling.", "The joined cell has rearranged, moving an atom of Si in YSi₂ by 1.2 Å, and another search could end elsewhere."]}, "run_times": ["structure search with the learned potential PET-MAD and D3 (108 atoms): 156 s on 16 vCPUs (Intel Xeon).", "r²SCAN+rVV10 relaxation of a slab in our DFT code, 3 runs (48 to 108 atoms): 41 to 168 s each on 16 vCPUs (Intel Xeon).", "r²SCAN+rVV10 single point of a slab in our DFT code (108 atoms): 239 s on 60 vCPUs (Intel Xeon).", "r²SCAN+rVV10 single point of a slab in our DFT code, 2 runs (48 to 60 atoms): 41 to 187 s each on 16 vCPUs (Intel Xeon)."]}